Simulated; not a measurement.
{"formula": "YZnAl2", "space_group": "Cmcm", "property": "orbital make-up of the electronic states", "method": {"name": "r²SCAN, with Löwdin's projections of the states", "program": "our DFT code", "known_error": "In our tests on 61 crystals, our DFT code and VASP agreed within 0.05 eV on a centre and 1 point on a share nine times in ten, but another choice of orbitals often changes a share by 10 to 60% of itself, and typically moves a centre by 0.1 eV, or by 0.3 for an early metal's d and 0.7 for a metal's p."}, "notes": ["Our DFT code projects the states on free atoms' orbitals, made orthogonal by Löwdin's method, and our own script averages over energy, so counts and shares are approximate.", "A shell's centre is the mean energy of the middle 80% of its filled states, over all its element's atoms, and its marks are the means around their 10% and 90% points. Its count includes its share of the bonds, so a formally empty shell has one too.", "In our tests against measurement (in arXiv:1505.05245 and arXiv:2007.11150), r²SCAN put the d states of Zn and Cd 1.6 to 3.2 eV too high.", "Energies are from the Fermi level, and states are counted down to −17 eV. A shell may have gaps between its marks, so its centre is a mean and needn't be a level. Weight in a distant band can pull a mark far out, and the centre too.", "Densities of states are of both spins, and are converged to about 5%, except beside narrow peaks and in dips. Those at the Fermi level are averaged over about 0.1 eV, so beside a steep edge they take in its tail.", "The rest of the states lies in shells that aren't named, such as most elements' outer s, or in no orbital, as between the atoms. Most metals' empty p shells aren't projected on, so their neighbours' counts and shares take in part of that weight.", "The d shell of Y is wide enough to take in part of the neighbours' states, so its weight in the filled states and at the Fermi level can be too high."], "structure": {"cell": {"a": 4.296, "b": 10.433, "c": 6.828}, "sites": [["Y", "4c", 0, 0.0815, 0.25], ["Zn", "4c", 0, 0.7921, 0.25], ["Al", "8f", 0, 0.3771, 0.0581]], "relaxed_in": "r²SCAN", "starting_structure": "a calculated one from the Alexandria database"}, "values": {"filled_shells": {"Y 4d": {"electrons_per_atom": 2.4, "centre_eV": -2.26, "lower_mark_eV": -6.2, "upper_mark_eV": -0.3}, "Zn 3d": {"electrons_per_atom": 9.9, "centre_eV": -7.84, "lower_mark_eV": -8.1, "upper_mark_eV": -7.6}, "Al 3p": {"electrons_per_atom": 2.5, "centre_eV": -3.15, "lower_mark_eV": -7.0, "upper_mark_eV": -0.8}}, "states_at_the_fermi_level_per_eV_per_atom": 0.6, "mean_states_per_eV_per_atom_in_ranges_from_the_fermi_level": {"−1.5 to 0 eV": 0.39, "−0.3 to 0 eV": 0.49, "0 to 0.3 eV": 0.56, "0 to 1.5 eV": 0.47}, "shares_at_the_fermi_level_percent": {"Y 4d": 48, "Al 3p": 33, "Zn 3d": 1, "the rest": 19}, "states_at_the_fermi_level_per_eV_per_atom_of_its_element": {"Y 4d": 1.14, "Zn 3d": 0.025, "Al 3p": 0.39}}, "ground_state": {"method": "r²SCAN", "program": "our DFT code", "energy_above_hull_meV_per_atom": 111, "magnetic_order": "none"}, "notes_on_the_results": {"notes": ["Within 1.5 eV of the Fermi level the density of states, per eV and atom and averaged over about 0.1 eV, is highest (0.68) at +1.30 eV. Within 1.5 eV of the Fermi level it is lowest (0.26) at −0.80 eV."]}, "run_times": {"this_property": ["Our DFT code, r²SCAN single point with density of states (8 atoms, 405 k-points, 2,890-point k-mesh for the density of states): 24 s on 16 vCPUs (Intel Xeon)."]}}